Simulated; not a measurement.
{"material": "amorphous SiO₂/largely crystalline HfO₂ with an oxide layer of 50% Ca and 50% U", "family": "dipole layers between amorphous silica and largely crystalline hafnia", "design": {"dopant": "U", "codopant": "Ca", "share": 50}, "added_cations_1e14_per_cm2": {"Ca": 3.63, "U": 3.63}, "method": "Learned potentials made this structure. NEP89 quenched the two films, and PET-MAD relaxed them, and then, with every mass set to 25 u, melted the middle of the stack at 5000 K, held it at 3200 K for 4.5 ps, cooled it to 1400 K in 9 ps and then to 100 K, and relaxed it. r²SCAN at 500 eV (PAW, Γ point, dipole correction) then relaxed it for up to 12 steps, towards 0.12 eV/Å. Atoms tagged 0 stayed where the potentials put them, and those tagged 2 moved as one body. The undoped stacks' and crystalline oxides' values were calculated beforehand in the DFT code, with the same PAW files. A threshold shift is the vacuum step of a blank, which is the same stack with a layer of HfO₂, less this stack's.", "check_against_measurements": "This method missed its check: for six elements, differences between mean shifts were 0.32 V off, where 0.25 was allowed and predicting no change gives 0.44. That supports a large change's direction, and not its size. The other quantities are unchecked. No measured shift was compared for Ca. No measured shift was compared for U.", "limits": "There is no silicon channel, gate metal or fixed charge, and the layer was put at the interface by hand. The potentials have no explicit long-range electrostatics. PET-MAD's energies favour large dipoles more than r²SCAN's do, so it probably exaggerates differences between layers. The slab's free faces can set its gap. The melt's height is fixed by an assumed volume for each oxide, which the added thickness mostly repeats.", "note": "This is one small glass. Its step scatters from glass to glass by 0.6 to 1.2 V, depending on the layer, so only the mean of many is a prediction. A state's shares are as the DFT code divides it among the atoms, and another division would give other shares.", "zero_of_the_shifts": "The blank only adds HfO₂ to HfO₂, which should shift nothing, yet its vacuum step lies 0.26 ± 0.05 V from that of the stack with no layer, for an unknown cause. So the zero of these shifts is unsure by about that much, and those from the blank were mostly more negative than the measured ones.", "threshold_shift_of_all_cells_V": {"mean": -0.321, "standard_error": 0.074, "cells": 124, "mean_from_the_stack_with_no_layer": -0.041}, "r2SCAN": {"vacuum_step_hafnia_less_silica_eV": -0.902, "slab_gap_eV": 1.477, "highest_filled_state_shares": {"O": 0.94, "Si": 0.0, "Hf": 0.06, "Ca": 0.0, "U": 0.0}, "lowest_empty_state_shares": {"O": 0.09, "Si": 0.0, "Hf": 0.0, "Ca": 0.0, "U": 0.91}, "threshold_shift_V": -1.101, "largest_force_left_eV_per_angstrom": 0.117, "dopants": {"Ca": {"effective_coordination_number": 4.49, "oxygen_bond_angstrom": 2.36, "share_of_its_oxygens_on_Si": 0.71, "share_of_its_oxygens_on_Hf": 0.18}, "U": {"effective_coordination_number": 4.2, "oxygen_bond_angstrom": 2.008, "share_of_its_oxygens_on_Si": 0.28, "share_of_its_oxygens_on_Hf": 0.44}}, "Si_O_Si_bridges": 41, "oxygens_on_one_Si": 14, "O_O_bonds": 0}, "structure_from_the_learned_potentials": {"cell_angstrom": [10.5, 10.5, 30.0], "elements": "O O Si O Si Si Si O O O O Si O O O O O O O Si O Si O Si O Si Si O O Si O Si O O O O O Si O O Si O Si Si O O Si O O O O Si Si O O O Si O Si O O O O O O O O Si O Si Si O Hf O O Hf O Hf O O Hf O Hf O O O O O Hf Hf O O Hf O O O O Hf O O Hf O O O O O O O Hf Hf O O O O Hf O Hf O Hf Hf O O Hf Hf Hf O O Hf O O Hf O Hf O O O O Hf O Hf O O O O Ca O Ca O O U O U O O O O O O Ca O O U O U O O Ca O", "tags": "011100011011011010010101011011011011110001000101111110110001100010011101221111111222212112211211212112111122122121222221122211212222211122112121111111111111111111111111", "positions_angstrom": [[1.367, 3.552, 9.086], [2.766, 0.471, 15.514], [7.886, 5.256, 10.419], [2.717, 2.994, 16.363], [2.68, 0.043, 7.291], [1.785, 3.06, 7.59], [7.221, 2.867, 5.975], [6.664, 6.06, 11.243], [9.417, 0.277, 10.609], [1.906, 1.447, 7.523], [7.667, 9.225, 11.591], [6.646, 6.257, 12.919], [5.672, 4.278, 8.678], [9.239, 5.634, 11.199], [7.384, 7.591, 13.446], [3.459, 10.0, 8.637], [3.146, 3.124, 11.117], [0.466, 3.497, 6.665], [2.461, 7.602, 8.617], [4.013, 2.232, 12.295], [6.526, 1.433, 5.574], [0.019, 5.181, 12.053], [8.234, 2.994, 7.327], [8.325, 8.834, 13.025], [9.153, 5.465, 6.597], [3.516, 2.638, 17.759], [8.553, 3.882, 13.836], [6.089, 9.77, 6.808], [8.753, 3.295, 15.302], [7.846, 10.368, 10.457], [8.081, 5.749, 8.916], [0.482, 10.37, 10.551], [1.246, 1.308, 10.537], [5.876, 3.805, 6.188], [2.102, 8.13, 13.594], [1.182, 9.46, 11.727], [5.131, 6.302, 13.436], [1.613, 2.895, 10.562], [10.291, 7.312, 7.91], [7.688, 7.738, 7.386], [4.943, 3.433, 7.499], [0.843, 2.223, 14.847], [8.811, 6.591, 7.718], [9.366, 3.856, 6.445], [3.839, 0.305, 6.144], [3.868, 8.052, 10.703], [5.399, 0.698, 6.54], [5.501, 2.983, 12.12], [8.127, 2.634, 12.85], [5.076, 9.88, 17.249], [0.7, 3.838, 11.496], [2.416, 1.98, 15.04], [2.1, 7.218, 14.992], [5.242, 8.067, 8.598], [7.556, 3.701, 10.576], [5.36, 9.63, 14.426], [3.756, 8.474, 9.169], [8.5, 3.417, 5.056], [6.584, 8.789, 7.975], [7.004, 1.169, 10.892], [9.993, 4.691, 13.528], [1.533, 9.385, 6.995], [3.312, 3.668, 7.288], [7.314, 9.8, 9.024], [4.039, 0.712, 11.961], [0.505, 9.265, 9.388], [5.182, 1.82, 7.73], [0.863, 8.067, 12.524], [6.131, 7.413, 15.969], [7.021, 2.596, 11.632], [1.046, 8.33, 8.174], [9.828, 8.259, 12.929], [8.337, 9.658, 23.41], [4.839, 0.594, 24.937], [3.306, 1.084, 18.246], [3.081, 9.723, 17.064], [1.338, 9.3, 21.316], [4.921, 5.477, 19.667], [8.352, 9.458, 21.276], [1.063, 9.075, 17.204], [10.157, 2.757, 20.872], [10.084, 5.526, 23.129], [1.332, 4.407, 23.414], [3.087, 0.27, 23.126], [3.085, 5.518, 23.119], [9.736, 9.217, 19.069], [10.087, 0.275, 23.118], [8.146, 9.506, 16.901], [1.21, 5.467, 19.475], [6.587, 6.994, 24.511], [1.335, 0.592, 24.938], [4.882, 6.946, 21.074], [4.914, 10.462, 19.448], [1.332, 3.034, 24.888], [3.073, 6.296, 19.54], [8.294, 4.093, 21.318], [4.832, 3.036, 24.892], [8.31, 5.344, 19.702], [3.084, 2.992, 22.932], [6.542, 4.015, 19.435], [6.52, 2.623, 20.79], [8.334, 5.846, 24.944], [4.828, 9.448, 21.236], [1.268, 1.639, 20.653], [8.379, 6.863, 21.143], [4.652, 1.577, 20.753], [10.085, 8.249, 22.931], [6.586, 8.247, 22.928], [6.67, 7.984, 20.841], [10.086, 6.996, 24.516], [4.836, 5.844, 24.933], [6.654, 6.527, 19.331], [10.087, 2.999, 22.93], [8.108, 4.414, 17.655], [3.087, 6.991, 24.507], [3.086, 8.244, 22.923], [10.088, 1.742, 24.512], [6.588, 0.275, 23.12], [6.587, 1.74, 24.516], [2.925, 2.674, 20.874], [8.286, 9.949, 14.178], [8.337, 0.593, 24.938], [1.336, 9.658, 23.41], [3.086, 1.741, 24.516], [10.079, 8.184, 20.82], [4.755, 4.103, 21.247], [8.336, 8.288, 24.884], [2.989, 8.0, 20.792], [4.835, 8.286, 24.881], [8.338, 3.034, 24.886], [4.836, 4.403, 23.413], [6.587, 5.522, 23.122], [8.336, 4.41, 23.416], [9.925, 6.666, 19.25], [6.821, 1.347, 15.96], [1.197, 6.882, 20.937], [1.338, 8.286, 24.882], [4.837, 9.657, 23.41], [8.494, 1.602, 20.653], [8.276, 0.131, 19.233], [1.338, 5.845, 24.94], [6.652, 9.335, 19.328], [6.581, 2.996, 22.935], [1.433, 4.159, 21.27], [0.726, 4.528, 15.717], [0.977, 6.505, 12.007], [9.478, 1.102, 15.491], [3.331, 2.527, 13.772], [3.221, 7.951, 15.928], [6.608, 9.527, 15.772], [8.799, 1.522, 17.751], [4.823, 5.926, 15.676], [10.099, 4.088, 19.409], [2.95, 3.598, 18.993], [8.768, 6.751, 16.791], [3.323, 9.108, 19.073], [6.514, 1.327, 19.107], [4.571, 5.657, 17.561], [4.0, 9.186, 12.589], [5.988, 4.377, 15.625], [2.652, 5.698, 14.873], [10.174, 7.747, 17.249], [5.069, 2.886, 17.522], [7.169, 2.896, 17.088], [1.046, 5.928, 17.516], [7.453, 5.006, 13.507], [4.596, 5.292, 10.266], [0.524, 7.149, 15.296]]}, "structure_after_r2SCAN": {"cell_angstrom": [10.5, 10.5, 30.0], "elements": "O O Si O Si Si Si O O O O Si O O O O O O O Si O Si O Si O Si Si O O Si O Si O O O O O Si O O Si O Si Si O O Si O O O O Si Si O O O Si O Si O O O O O O O O Si O Si Si O Hf O O Hf O Hf O O Hf O Hf O O O O O Hf Hf O O Hf O O O O Hf O O Hf O O O O O O O Hf Hf O O O O Hf O Hf O Hf Hf O O Hf Hf Hf O O Hf O O Hf O Hf O O O O Hf O Hf O O O O Ca O Ca O O U O U O O O O O O Ca O O U O U O O Ca O", "tags": "011100011011011010010101011011011011110001000101111110110001100010011101221111111222212112211211212112111122122121222221122211212222211122112121111111111111111111111111", "positions_angstrom": [[1.367, 3.552, 9.086], [2.544, 0.35, 15.393], [7.775, 5.19, 10.381], [2.399, 2.858, 16.285], [2.68, 0.043, 7.291], [1.785, 3.06, 7.59], [7.221, 2.867, 5.975], [6.525, 5.972, 11.191], [9.351, 0.209, 10.657], [1.906, 1.447, 7.523], [7.525, 9.161, 11.568], [6.503, 6.131, 12.868], [5.672, 4.278, 8.678], [9.096, 5.584, 11.212], [7.21, 7.475, 13.391], [3.459, 10.0, 8.637], [3.058, 3.132, 11.131], [0.466, 3.497, 6.665], [2.461, 7.602, 8.617], [3.91, 2.193, 12.27], [6.526, 1.433, 5.574], [-0.108, 5.124, 12.026], [8.234, 2.994, 7.327], [8.161, 8.712, 12.986], [9.153, 5.465, 6.597], [3.252, 2.499, 17.644], [8.444, 3.806, 13.816], [6.089, 9.77, 6.808], [8.635, 3.264, 15.298], [7.779, 10.327, 10.482], [8.081, 5.749, 8.916], [0.42, 10.344, 10.57], [1.174, 1.285, 10.53], [5.876, 3.805, 6.188], [1.928, 8.023, 13.585], [1.097, 9.412, 11.752], [4.986, 6.109, 13.4], [1.541, 2.872, 10.56], [10.291, 7.312, 7.91], [7.688, 7.738, 7.386], [4.943, 3.433, 7.499], [0.622, 2.077, 14.668], [8.811, 6.591, 7.718], [9.366, 3.856, 6.445], [3.839, 0.305, 6.144], [3.844, 8.024, 10.696], [5.399, 0.698, 6.54], [5.417, 2.907, 12.152], [8.045, 2.542, 12.845], [4.823, 9.826, 17.137], [0.566, 3.787, 11.451], [2.185, 1.861, 14.928], [1.863, 7.094, 14.967], [5.242, 8.067, 8.598], [7.479, 3.63, 10.568], [5.184, 9.592, 14.326], [3.756, 8.474, 9.169], [8.5, 3.417, 5.056], [6.584, 8.789, 7.975], [6.919, 1.116, 10.894], [9.876, 4.624, 13.501], [1.533, 9.385, 6.995], [3.312, 3.668, 7.288], [7.314, 9.8, 9.024], [3.906, 0.692, 11.861], [0.505, 9.265, 9.388], [5.182, 1.82, 7.73], [0.716, 7.991, 12.492], [5.814, 7.376, 15.893], [6.928, 2.538, 11.633], [1.046, 8.33, 8.174], [9.668, 8.167, 12.82], [8.022, 9.561, 23.306], [4.524, 0.496, 24.834], [3.012, 0.961, 18.148], [2.807, 9.611, 16.971], [1.036, 9.202, 21.199], [4.584, 5.353, 19.57], [8.04, 9.376, 21.149], [0.795, 9.002, 17.081], [9.862, 2.662, 20.772], [9.769, 5.429, 23.025], [1.017, 4.31, 23.31], [2.772, 0.173, 23.022], [2.77, 5.42, 23.016], [9.484, 9.152, 18.982], [9.772, 0.178, 23.014], [7.917, 9.459, 16.895], [0.888, 5.398, 19.393], [6.271, 6.896, 24.407], [1.019, 0.495, 24.835], [4.558, 6.818, 20.983], [4.62, 10.356, 19.364], [1.017, 2.937, 24.785], [2.76, 6.208, 19.422], [7.949, 3.998, 21.193], [4.516, 2.938, 24.789], [7.999, 5.252, 19.583], [2.769, 2.894, 22.828], [6.225, 3.855, 19.259], [6.228, 2.527, 20.698], [8.018, 5.748, 24.841], [4.506, 9.333, 21.135], [0.97, 1.559, 20.501], [8.072, 6.77, 21.028], [4.359, 1.472, 20.656], [9.77, 8.151, 22.828], [6.27, 8.15, 22.824], [6.342, 7.852, 20.75], [9.771, 6.899, 24.413], [4.521, 5.747, 24.83], [6.32, 6.392, 19.242], [9.772, 2.902, 22.827], [7.88, 4.349, 17.585], [2.771, 6.893, 24.403], [2.771, 8.146, 22.82], [9.772, 1.645, 24.408], [6.272, 0.177, 23.017], [6.272, 1.643, 24.412], [2.63, 2.566, 20.78], [8.129, 9.787, 14.176], [8.022, 0.495, 24.834], [1.02, 9.56, 23.306], [2.771, 1.643, 24.413], [9.782, 8.093, 20.726], [4.476, 4.0, 21.141], [8.02, 8.19, 24.78], [2.687, 7.908, 20.694], [4.52, 8.188, 24.778], [8.023, 2.937, 24.782], [4.52, 4.305, 23.31], [6.272, 5.424, 23.018], [8.021, 4.312, 23.312], [9.612, 6.594, 19.126], [6.726, 1.21, 15.812], [0.885, 6.779, 20.853], [1.023, 8.189, 24.779], [4.522, 9.559, 23.306], [8.194, 1.511, 20.561], [7.963, -0.021, 19.199], [1.023, 5.748, 24.836], [6.338, 9.206, 19.237], [6.266, 2.898, 22.831], [1.147, 4.059, 21.152], [0.466, 4.391, 15.692], [0.86, 6.44, 11.946], [9.226, 1.022, 15.412], [3.187, 2.438, 13.739], [2.991, 7.815, 15.904], [6.383, 9.488, 15.718], [8.505, 1.514, 17.72], [4.618, 5.801, 15.58], [9.809, 4.007, 19.323], [2.793, 3.484, 18.89], [8.477, 6.698, 16.64], [3.056, 8.997, 18.96], [6.226, 1.211, 19.004], [4.308, 5.468, 17.433], [3.743, 9.215, 12.564], [5.871, 4.326, 15.599], [2.429, 5.581, 14.836], [9.881, 7.676, 17.15], [4.802, 2.66, 17.278], [6.912, 2.788, 17.091], [0.766, 5.865, 17.43], [7.332, 4.9, 13.449], [4.479, 5.373, 10.176], [0.273, 7.052, 15.21]]}, "run_times": ["melt and quench of 2 cells with the learned potential PET-MAD, 64 runs (168 atoms): 3,967 to 7,503 s each on 4 vCPUs (AMD EPYC).", "r²SCAN relaxation, 128 runs (168 atoms): 435 to 2,648 s each on 16 vCPUs (AMD EPYC, Intel Xeon).", "HSE06 single point, 4 runs (168 atoms): 721 to 2,052 s each on 16 vCPUs (AMD EPYC, Intel Xeon)."]}